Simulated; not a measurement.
{"conductor": "Al3Sc (L12)", "space_group": "Pm-3m (221)", "shape": "a free-standing (110) film with both faces ending in Al", "atoms_in_the_bare_cut's_repeat": "Al14Sc4", "cover_on_the_upper_face": "H", "nominal_thickness_nm_at_r²SCAN's_lattice": 1.3, "series": ["The (110) films of Al3Sc (L12) with both faces ending in Al, with H on the upper face", "Covers on the 1.30 nm (110) film of Al3Sc (L12) with both faces ending in Al"], "about": "The ballistic conductance counts the channels that are open along the current, with the atoms at rest. It's the most that this perfect periodic structure could pass, with ideal contacts, and isn't a resistivity: a real line conducts far less once it's longer than a mean free path, and roughness can scatter its surface's states most.", "method": "Plane-wave PAW DFT in VASP, in r²SCAN, PBEsol and RPBE, at 450 eV, with the datasets H, Al and Sc_sv, about 13 Å of vacuum and no dipole correction. The structure is r²SCAN's, and in PBEsol and RPBE it's scaled evenly to that method's own bulk volume, without being relaxed again. The self-consistent run, which gives the work function, has a Gaussian smearing of 0.06 eV, and k-points that span 60 Å or more. In its fixed potential we took the bands and their slopes at 88 k-points in r²SCAN. Our own script then continued each level linearly across its cell of that mesh, found the chemical potential at 300 K, and averaged the number of open channels over the electrons' energies. The bulk's values are calculated likewise, along the same direction. The nominal thickness is that of a layer that holds the conductor's atoms at the bulk's mean volume for an atom. The adsorption energy is over the bare film and half of a molecule of H2, at 0 K and with no zero-point energy, so a negative one binds. 1 fΩ m² is 10⁻¹⁵ Ω m², and one quantum is 77.5 µS.", "structure_found_by": "It's a flat cut through the crystal. It keeps r²SCAN's bulk lattice along its plane, in the shortest repeat. PBEsol relaxed all its atoms, both as cut and from a shaken start with no symmetry. The shaken one ended no lower, to within 7 meV, so r²SCAN then relaxed the other. Longer repeats and other packings weren't searched, so it needn't be the lowest form, and a real film might reconstruct or break up. One H atom in each repeat was then set on the upper face at 6 places in turn, and the whole film was shaken and relaxed in PBEsol. Those ended up to 0.14 eV apart, and r²SCAN relaxed the lowest, in any symmetry that it nearly had and that cost it no energy. It did the same for the next that was over 0.02 eV higher, and this is the lower of the two. Other coverages, other orders and starts beneath the face weren't tried. The cover has one atom in each repeat of the bare film, or 4.2 per nm². It's perfectly ordered, so it changes the bands but scatters nothing. Its atoms lie 4.1 Å apart, in rows that are 5.8 Å apart and run at 0° to [001] and 90° to [1-10]. r²SCAN's relaxation has 0.1 eV of smearing, and k-points that span 40 Å or more. With those it also tried a start with parallel moments and one with mixed signs. No moment of 0.1 μB stayed that lowers the cell by 3 meV, so the final runs start with no spin.", "tests": "Our sums gave free electrons' exact conductance within 1% in one, two and three dimensions, but they can miscount at a node or a small gap, usually upwards, unless the mesh there is very fine. Several metals' bulk conductances are within about 1% of those that a second code, our DFT code, gave by another method, and CoSi's and CuAl2's within 3%. A finer mesh moved most tested bulks' by at most about 1%. In seven films, of Cu, Ru, Mo, NiAl, MoP, CoSi and NbAs, a cutoff of 600 eV, 5 Å more vacuum, denser k-points or a finer mesh for the bands moved r²SCAN's conductance by at most 1.1%, its excess energy by 0.4% and its work function by 0.03 eV (0.7%). ", "lab_check": "The conductance hasn't been checked against measurements. The work functions missed our check, on 24 clean faces of ten elements, in films of 1.5 nm or more, against Derry, Kern and Worth's recommended values (as arXiv:1902.07811 quotes them). On average r²SCAN's were 0.28 eV (5.9%) off, PBEsol's 0.20 eV (4.2%) and RPBE's 0.41 eV (8.7%), mostly too low, where our mark was 5%. Their changes between faces were 38 to 43% off, against a mark of 35%, though about 89% had the right sign.", "results": {"r²SCAN": {"ballistic_conductance_along": {"[001]": {"in_quanta_of_2e2_over_h_per_nm_of_width": 9.33, "per_area_of_the_cross_section_per_fOhm_m2": 0.556, "the_bulk's_per_fOhm_m2": 0.581, "over_the_bulk's": 0.957, "over_the_bare_film's": 0.895, "quanta_with_the_chemical_potential_shifted_by_eV": {"-0.2": 9.59, "-0.1": 10.1, "+0.1": 8.91, "+0.2": 8.44}, "conductivity_over_the_bulk's_if_all_states_had_one_lifetime": 0.649}, "[1-10]": {"in_quanta_of_2e2_over_h_per_nm_of_width": 7.93, "per_area_of_the_cross_section_per_fOhm_m2": 0.473, "the_bulk's_per_fOhm_m2": 0.571, "over_the_bulk's": 0.827, "over_the_bare_film's": 1.1, "quanta_with_the_chemical_potential_shifted_by_eV": {"-0.2": 7.79, "-0.1": 8.15, "+0.1": 7.43, "+0.2": 6.93}, "conductivity_over_the_bulk's_if_all_states_had_one_lifetime": 0.505}}, "density_of_states_at_the_chemical_potential_per_eV_and_atom_of_the_conductor": 0.386, "the_bulk's_density_of_states": 0.291, "mean_of_the_two_faces'_work_functions_eV": 4.07, "adsorption_energy_eV_per_atom": -0.22}, "PBEsol": {"lengths_scaled_by": 0.9967, "ballistic_conductance_along": {"[001]": {"in_quanta_of_2e2_over_h_per_nm_of_width": 9.74, "per_area_of_the_cross_section_per_fOhm_m2": 0.582, "the_bulk's_per_fOhm_m2": 0.584, "over_the_bulk's": 0.996, "over_the_bare_film's": 0.932, "quanta_with_the_chemical_potential_shifted_by_eV": {"-0.2": 9.11, "-0.1": 10.2, "+0.1": 9.03, "+0.2": 9.04}, "conductivity_over_the_bulk's_if_all_states_had_one_lifetime": 0.681}, "[1-10]": {"in_quanta_of_2e2_over_h_per_nm_of_width": 7.87, "per_area_of_the_cross_section_per_fOhm_m2": 0.471, "the_bulk's_per_fOhm_m2": 0.576, "over_the_bulk's": 0.817, "over_the_bare_film's": 1.08, "quanta_with_the_chemical_potential_shifted_by_eV": {"-0.2": 7.95, "-0.1": 8.02, "+0.1": 7.34, "+0.2": 7.45}, "conductivity_over_the_bulk's_if_all_states_had_one_lifetime": 0.488}}, "density_of_states_at_the_chemical_potential_per_eV_and_atom_of_the_conductor": 0.422, "the_bulk's_density_of_states": 0.31, "mean_of_the_two_faces'_work_functions_eV": 4.07, "adsorption_energy_eV_per_atom": -0.27}, "RPBE": {"lengths_scaled_by": 1.0122, "ballistic_conductance_along": {"[001]": {"in_quanta_of_2e2_over_h_per_nm_of_width": 9.45, "per_area_of_the_cross_section_per_fOhm_m2": 0.557, "the_bulk's_per_fOhm_m2": 0.574, "over_the_bulk's": 0.969, "over_the_bare_film's": 0.915, "quanta_with_the_chemical_potential_shifted_by_eV": {"-0.2": 9.14, "-0.1": 10.0, "+0.1": 8.92, "+0.2": 8.63}, "conductivity_over_the_bulk's_if_all_states_had_one_lifetime": 0.669}, "[1-10]": {"in_quanta_of_2e2_over_h_per_nm_of_width": 7.81, "per_area_of_the_cross_section_per_fOhm_m2": 0.46, "the_bulk's_per_fOhm_m2": 0.562, "over_the_bulk's": 0.819, "over_the_bare_film's": 1.06, "quanta_with_the_chemical_potential_shifted_by_eV": {"-0.2": 7.5, "-0.1": 7.98, "+0.1": 7.63, "+0.2": 7.58}, "conductivity_over_the_bulk's_if_all_states_had_one_lifetime": 0.499}}, "density_of_states_at_the_chemical_potential_per_eV_and_atom_of_the_conductor": 0.436, "the_bulk's_density_of_states": 0.328, "mean_of_the_two_faces'_work_functions_eV": 3.96, "adsorption_energy_eV_per_atom": -0.09}}, "agreement_on_the_conductance_per_area": {"[001]": {"range_across_methods_as_percent_of_their_mean": 5, "it_is": "within 3% of the bulk's in at least one method"}, "[1-10]": {"range_across_methods_as_percent_of_their_mean": 3, "it_is": "below the bulk's in every method"}}, "inside_the_film": {"about": "In r²SCAN. The shares of the conductance along [001] weigh each state by its projections on the atoms' spheres, which favour d orbitals.", "layers": 9, "spacings_of_the_top_layers_in_the_bulk_and_here_A": [[1.445, 1.378], [1.445, 1.484], [1.445, 1.451]], "the_cover": {"atoms_per_nm2": 4.2, "height_over_the_conductor's_highest_atom_A": 1.14, "bonds_within_1.25_times_its_shortest_A": {"Al": [1.8, 1.8]}, "percent_of_the_conductance": 0.6}, "percent_of_the_conductance_by_layer_from_the_top": [["Al2", 5.3], ["AlSc", 19.0], ["Al2", 4.1], ["AlSc", 13.6], ["Al2", 5.1], ["AlSc", 19.0], ["Al2", 4.6], ["AlSc", 20.8], ["Al2", 8.0]]}, "structure_in_r²SCAN": {"repeat_A": [[4.0866, 0.0, 0.0], [0.0, 5.7793, 0.0]], "currents'_directions": {"[001]": [1.0, 0.0, 0.0], "[1-10]": [0.0, 1.0, 0.0]}, "atoms_A": [["Al", 2.023, 1.396, 7.482], ["Al", 2.023, -1.386, 7.482], ["Al", 4.066, 0.005, 8.652], ["Sc", 4.066, 2.895, 8.891], ["Al", 2.023, -1.422, 10.291], ["Al", 2.023, 1.432, 10.291], ["Al", 4.066, 2.895, 11.745], ["Sc", 4.066, 0.005, 11.737], ["Al", 2.023, 1.439, 13.212], ["Al", 2.023, -1.429, 13.212], ["Al", 4.066, 0.005, 14.658], ["Sc", 4.066, 2.895, 14.675], ["Al", 2.023, -1.451, 16.118], ["Al", 2.023, 1.461, 16.118], ["Al", 4.066, 2.895, 17.651], ["Sc", 4.066, 0.005, 17.552], ["Al", 2.023, 1.506, 18.98], ["Al", 2.023, -1.496, 18.98], ["H", 2.023, 2.895, 20.124]]}, "run_times": ["r²SCAN relaxation of a bulk crystal, in VASP, 3 runs (1 to 4 atoms): 12 to 28 s each on 16 vCPUs (AMD EPYC).", "r²SCAN bands of a bulk crystal, in VASP (4 atoms): 249 s on 32 vCPUs (Intel Xeon).", "PBEsol relaxation of a bulk crystal, in VASP, 4 runs (1 to 4 atoms): 6 to 19 s each on 16 vCPUs (AMD EPYC).", "PBEsol bands of a bulk crystal, in VASP (4 atoms): 132 s on 32 vCPUs (AMD EPYC).", "RPBE relaxation of a bulk crystal, in VASP, 4 runs (1 to 4 atoms): 6 to 17 s each on 16 vCPUs (AMD EPYC).", "RPBE bands of a bulk crystal, in VASP (4 atoms): 50 s on 32 vCPUs (AMD EPYC).", "PBEsol relaxation of a film, in VASP, 10 runs (18 to 19 atoms): 96 to 1,964 s each on 16 vCPUs (AMD EPYC, Intel Xeon).", "r²SCAN relaxation of a film, in VASP, 3 runs (18 to 19 atoms): 1,127 to 3,041 s each on 16 vCPUs (AMD EPYC).", "r²SCAN single point of a film, in VASP, 7 runs (18 to 19 atoms): 573 to 4,623 s each on 16 vCPUs (AMD EPYC, Intel Xeon).", "r²SCAN bands of a film, in VASP, 2 runs (18 to 19 atoms): 1,563 to 3,723 s each on 16 vCPUs (AMD EPYC).", "r²SCAN single point of a bulk crystal, in VASP, 2 runs (1 to 4 atoms): 20 to 176 s each on 16 vCPUs (AMD EPYC, Intel Xeon).", "PBEsol bands of a film, in VASP, 2 runs (18 to 19 atoms): 685 to 759 s each on 16 vCPUs (AMD EPYC, Intel Xeon).", "PBEsol single point of a bulk crystal, in VASP, 2 runs (1 to 4 atoms): 5 to 38 s each on 16 vCPUs (AMD EPYC, Intel Xeon).", "RPBE bands of a film, in VASP (18 atoms): 923 s on 16 vCPUs (AMD EPYC).", "RPBE single point of a bulk crystal, in VASP, 2 runs (1 to 4 atoms): 37 to 131 s each on 16 vCPUs (AMD EPYC).", "PBEsol relaxation of a film, in VASP, which ended unfinished (19 atoms): 1,751 s on 16 vCPUs (AMD EPYC).", "r²SCAN relaxation of a molecule, in VASP, 2 runs (2 atoms): 26 to 31 s each on 16 vCPUs (AMD EPYC).", "r²SCAN single point of a molecule, in VASP (2 atoms): 12 s on 16 vCPUs (AMD EPYC).", "PBEsol single point of a film, in VASP (18 atoms): 359 s on 16 vCPUs (AMD EPYC).", "PBEsol relaxation of a molecule, in VASP, 2 runs (2 atoms): 6 to 11 s each on 16 vCPUs (AMD EPYC, Intel Xeon).", "PBEsol single point of a molecule, in VASP (2 atoms): 7 s on 16 vCPUs (AMD EPYC).", "RPBE bands of a film, in VASP (19 atoms): 454 s on 32 vCPUs (Intel Xeon).", "RPBE single point of a film, in VASP (18 atoms): 352 s on 16 vCPUs (AMD EPYC).", "RPBE relaxation of a molecule, in VASP, 2 runs (2 atoms): 6 to 25 s each on 16 vCPUs (AMD EPYC).", "RPBE single point of a molecule, in VASP (2 atoms): 8 s on 16 vCPUs (AMD EPYC)."]}